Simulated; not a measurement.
{"property": "capture of carriers at a defect's level", "host": "α-quartz SiO₂", "formula": "SiO2", "space_group": "P3_221", "defect": "B on a site of Si next to Zr on a site of Si", "symbol": "B_Si–Zr_Si", "level": "(+1/0)", "series": ["Capture at the levels of B_Si–Zr_Si in α-quartz SiO₂", "Capture at the (+1/0) level of B_Si in α-quartz SiO₂, alone and with a neighbouring defect", "Capture at the (+1/0) level of Zr_Si in α-quartz SiO₂, alone and with a neighbouring defect"], "method": "Every value is calculated by DFT, and not measured, in our plane-wave PAW DFT code. Each is under its method's name: the screened hybrid HSE06; DD-r²SCAN, which is r²SCAN with a share of 1/ε∞ = 0.417 of unscreened exact exchange; the middle-range hybrid HISS; or plain r²SCAN, whose gap is too narrow. The cell has 144 sites, on r²SCAN's lattice, with one mean-value k-point and smooth cutoffs centred on 510 eV (HSE06 and HISS) and 540 eV (DD-r²SCAN and r²SCAN). Each charge's start came from a search of many sites, shapes and spins in r²SCAN and HSE06, on an earlier build. HSE06 relaxed those starts. To find two states that a downhill path joins, one charge's structure is then given the other charge and relaxed. Each method relaxed both states at those spins, and followed each along the line through the minima, with closed shells kept unpolarised. Lower electronic states were searched for at both minima's structures, and not at the other points. The points take a looser SCF tolerance than the default, which moved a test's energy by under 0.2 meV. Where the carrier leaves its orbital on the defect, the difference of the two curves is extended as a straight line. Levels have Kumagai and Oba's correction (Phys. Rev. B 89, 195205), and count from that method's own band edges. The ions beyond the cell are added, as a second vibration that a point charge displaces, to the relaxation energies, Huang–Rhys factors, light, barriers and cross-sections. Cross-sections follow Alkauskas, Yan and Van de Walle (Phys. Rev. B 90, 075202), on each method's anharmonic curves. All take HSE06's electron–phonon coupling with the bands within 26 meV of the edge, uncorrected for the cell's charge, and a point charge's Sommerfeld factor at HSE06's harmonic mean mass. That analysis is by our own code. There is no spin–orbit coupling, dispersion term, vibrational entropy or narrowing of the gap by vibrations.", "lab_check": {"result": "This kind missed most of the marks that were set before it was compared with measurements. Only its levels passed. The figures are HSE06's, mostly for Si, Ge and GaN, and no gate oxide or silicon nitride was checked.", "levels": "Passed in HSE06 and DD-r²SCAN, and missed in the other two. 55 of 57 were found, and missed by 0.13 eV on average (10% of the gap), and by up to 0.67. DD-r²SCAN's missed by 0.13, HISS's by 0.18 and r²SCAN's by 0.28. Differences within a host missed by 0.14 eV, which is 90% of their mean size, though those over 0.2 eV had the right sign in 93% of pairs. The only three in oxides (Ga₂O₃ and ZnO) were all about 0.4 eV too shallow (34 to 71% of their depth). HSE06's gaps of GaN and AlN are 8% too narrow, and the other hybrids' 5 to 16% too wide. Oxides' gaps may be further off.", "relaxation_energies": "Missed. 20 were too large by 0.17 eV on average (53% of the measured mean), as an offset and not a factor, and the other hybrids' were larger still. In GaN about 0.07 eV of that comes from how the measured ones are defined. Changes within a host were good to 28%, and those over 0.1 eV had the right sign in 96% of pairs. Ten phonon energies were 37% too low, largely as they leave out the ions beyond the cell.", "light": "Missed. All 16 energies were too low, by 0.45 eV on average (17%; DD-r²SCAN's missed by 12% and HISS's by 11%) and by up to 1.3 in ZnO, though changes over 0.2 eV within a host all had the right sign. Ten widths in GaN were within 11% on average, but their order was unreliable.", "cross_sections": "Missed badly. 30 of 44 got a value. The 16 that release under three times their relaxation energy were off by a median factor of 10, and by up to 10⁵. The other 14 were off by a median factor of about 6,000, and by up to 10¹⁰ or more, nearly all too low, as were all 7 at attractive centres.", "barriers": "Missed. The cross-sections' own had a value for only 11, which missed by 0.02 eV on average, or as much as their size. Of the 16 classical barriers on the curves, 8 were under 0.1 eV, and the rest were 0.12 to 2.3 eV. So a high barrier or a small cross-section here doesn't show that the real capture is slow."}, "known_error": "A random sample, of 69 levels of 25 defects, was repeated in HSE06 in a cell about twice as large, at one k-point. In gaps over 2 eV the levels moved by 0.3% of the gap on average, the relaxation energies by 1.5% of their mean and the barriers by 5% of theirs. In narrower gaps those were 1.3%, 7% and 27%, the last mostly in a few cases. Cross-sections typically moved under twofold, but at worst by over 10⁵ (in Ge). By the later, fuller set of those repeats, about one in nine distances between the minima, and one in seven Huang–Rhys factors, moved by 10% or more. Searching 26 crossings in all coordinates changed their barriers by about 20% of their mean, and lowered 5 by over 0.1 eV. In a small cell, VASP's HSE06 repeated 172 sums of the two relaxation energies to 0.3% of their mean in the wider gaps, and to 0.5% in the narrower. In one more it ended in another electronic state, and was 55% higher. A barrier that rests on an extended curve is rough. Searching 61 defects again, with three times the random moves, found a lower state at 7 of their 183 stable charges (4%).", "definitions": "Q is the mass-weighted distance along the straight line from the higher charge's minimum (x = 0) to the lower's (x = 1). A charge's relaxation energy is its energy at the other's structure above its own minimum. Its phonon energy is from the cell's curvature along Q about that minimum, and its Huang–Rhys factor counts the phonons in its relaxation. A barrier on the curves is the least classical energy at which the two states meet, with the carrier at its band's edge. Tunnelling or a crossing off the line can make a real activation energy far lower, and a repulsive centre's field adds to it. Marcus's is (released − λ)²/4λ, for the mean relaxation energy λ, where the two are within twofold. A capture is inverted if it releases more than the final charge's relaxation energy. Light's energies are vertical ones, between the level and that band's edge. They're given where they lie in the gap and both charges keep the carrier on the defect, and don't show that it glows. A width is at half height, for a Gaussian. It takes one vibration along the line for all those in the cell, and so is narrower than they would give wherever soft and stiff ones both take part. A cross-section is for direct capture by many phonons alone, into one final structure, and is the coefficient over √(3kT/m), with the density-of-states mass. It leaves out capture through excited or hydrogen-like states, other vibrations, Auger capture and light, so a real one can be far larger. The carrier is taken to be in its band, though many oxides trap holes by themselves. A host's atom between the sites, with an empty site beside it, has sometimes just swung aside by about 1 Å, with its bonds whole. A small v is a vacancy.", "notes_with_values_in_HSE06_unless_they_name_another_method": ["Some of these results are doubtful; see the notes after them."], "band_gap_eV": {"HSE06": 7.82, "DD-r²SCAN": 10.58, "HISS": 8.97, "r²SCAN": 6.61}, "level_above_valence_band_eV": {"HSE06": 0.35, "DD-r²SCAN": 1.84, "HISS": 0.73, "r²SCAN": -0.14}, "distance_between_the_minima_u½Å": {"HSE06": 4.08, "DD-r²SCAN": 6.53, "HISS": 6.05, "r²SCAN": 5.09}, "longest_move_of_an_atom_Å": {"HSE06": 0.45, "DD-r²SCAN": 0.59, "HISS": 0.61, "r²SCAN": 0.6}, "part_of_each_relaxation_energy_from_ions_beyond_the_cell_eV": 0.33, "states": [{"charge": 1, "net_spin_μB": 2, "structure_in_HSE06": "One B lies 0.32 Å from a 4-fold site of Si, with 4 O at 1.37 to 1.47 Å. One Zr lies on a 4-fold site of Si, with 4 O at 1.90 to 2.09 Å. Those two atoms are 3.17 Å apart.", "relaxation_is_a_rough_one_from_an_extended_curve_in": "HSE06, HISS and r²SCAN", "relaxation_energy_eV": {"HSE06": 1.18, "DD-r²SCAN": 1.64, "HISS": 1.4, "r²SCAN": 0.67}, "phonon_energy_meV": {"HSE06": 22, "DD-r²SCAN": 20, "HISS": 19, "r²SCAN": 15}, "Huang_Rhys_factor": {"HSE06": 41.0, "DD-r²SCAN": 69.0, "HISS": 59.0, "r²SCAN": 26.0}}, {"charge": 0, "net_spin_μB": 1, "structure_in_HSE06": "One B lies on a 4-fold site of Si, with 4 O at 1.40 to 1.49 Å. One Zr lies 0.34 Å from a 4-fold site of Si, with 5 O at 1.91 to 2.86 Å. Those two atoms are 2.97 Å apart.", "relaxation_energy_eV": {"HSE06": 1.33, "DD-r²SCAN": 1.61, "HISS": 1.69, "r²SCAN": 0.78}, "phonon_energy_meV": {"HSE06": 24, "DD-r²SCAN": 22, "HISS": 21, "r²SCAN": 16}, "Huang_Rhys_factor": {"HSE06": 44.0, "DD-r²SCAN": 61.0, "HISS": 67.0, "r²SCAN": 30.0}}], "electron_capture": {"reaction": "B_Si–Zr_Si(+1) + e⁻ → B_Si–Zr_Si(0)", "centre": "attractive", "energy_released_eV": {"HSE06": 7.47, "DD-r²SCAN": 8.74, "HISS": 8.25, "r²SCAN": 6.75}, "barrier_rests_on_an_extended_curve_in": "HSE06, DD-r²SCAN, HISS and r²SCAN", "barrier_on_the_curves_eV": {"HSE06": "over 2.5", "DD-r²SCAN": "over 2.5", "HISS": "over 2.5", "r²SCAN": "over 2.5"}, "Marcus's_barrier_eV": {"HSE06": "over 2.5", "DD-r²SCAN": "over 2.5", "HISS": "over 2.5", "r²SCAN": "over 2.5"}, "emitted_light_eV": {"HSE06": 6.14, "DD-r²SCAN": 7.13, "HISS": 6.55, "r²SCAN": 5.98}, "its_width_at_0_K_eV": {"HSE06": 0.57, "DD-r²SCAN": 0.53, "HISS": 0.58, "r²SCAN": 0.5}, "absorbed_light_that_frees_the_carrier_eV": {"DD-r²SCAN": 10.38}, "doubts_on_the_cross_section": "In HSE06 the capture releases over three times its relaxation energy, where one vibration gives far too little, and other routes usually take over. An attractive centre often captures much faster through its hydrogen-like states.", "direct_multiphonon_cross_section_at_300_K_cm²": {"HSE06": "under 1e-24", "HISS": "under 1e-24"}, "in_HSE06": {"coupling_eV_per_u½Å": 0.015, "coupling_taken_at": "B_Si–Zr_Si(+1)", "Sommerfeld_factor_at_300_K": 25.0}}, "hole_capture": {"reaction": "B_Si–Zr_Si(0) + h⁺ → B_Si–Zr_Si(+1)", "centre": "neutral", "energy_released_eV": {"HSE06": 0.35, "DD-r²SCAN": 1.84, "HISS": 0.73, "r²SCAN": -0.14}, "barrier_rests_on_an_extended_curve_in": "HSE06, DD-r²SCAN and r²SCAN", "barrier_on_the_curves_eV": {"DD-r²SCAN": 0.01}, "Marcus's_barrier_eV": {"HSE06": 0.16, "DD-r²SCAN": 0.01, "HISS": 0.11, "r²SCAN": 0.26}, "emitted_light_eV": {"DD-r²SCAN": 0.2}, "absorbed_light_that_frees_the_carrier_eV": {"HSE06": 1.68, "DD-r²SCAN": 3.45, "HISS": 2.42, "r²SCAN": 0.63}, "direct_multiphonon_cross_section_at_300_K_cm²": {"HSE06": 7.3e-18, "HISS": 8.9e-17}, "its_range_among_the_hybrids_in_decades": 1.1, "in_HSE06": {"coupling_eV_per_u½Å": 0.0056, "coupling_taken_at": "B_Si–Zr_Si(+1)", "Sommerfeld_factor_at_300_K": 1.0, "coefficient_at_300_K_cm³_per_s": 4.2e-11, "cross_section_cm²": {"150 K": 7.2e-19, "450 K": 2e-17}, "its_activation_energy_near_300_K_eV": 0.07}}, "agreement_between_methods": {"the_level_lies": {"in the gap's lower half": "HSE06, DD-r²SCAN and HISS", "outside the gap": "r²SCAN"}, "the_lower_barrier_on_the_curves_is": {"the hole's": "HSE06, DD-r²SCAN, HISS and r²SCAN"}, "the_electron's_capture_is": {"inverted": "HSE06, DD-r²SCAN, HISS and r²SCAN"}, "the_hole's_capture_is": {"not inverted": "HSE06, HISS and r²SCAN", "inverted": "DD-r²SCAN"}, "range_of_λ_among_the_hybrids_as_percent_of_its_mean": 25}, "atoms_in_HSE06": {"orbital_that_takes_the_carrier": "By Löwdin's projections at x = 0.5 and one k-point, which can make like atoms differ, it has 41% on O4 (mostly p), 20% on O2 (mostly p), 13% on O3 (mostly p) and 6% on O8 (mostly p), and 2% on the half of the atoms that is furthest from the defect.", "bonds_and_near_distances_that_change_most_Å_from_+1_to_0": ["O1–Zr1 3.435 → 2.862", "O2–O4 2.14 → 2.38", "Si1–O4 1.689 → 1.599", "O4–B1 1.475 → 1.398", "O1–B1 1.373 → 1.449", "O3–Si2 1.689 → 1.644", "O2–Zr1 2.093 → 2.057"], "columns": "atom | place at x = 0, in Å from the defect's middle | move to x = 1, in Å | moments at x = 0 and 1, in μB | Bader charges likewise", "nearest_atoms": ["B1 | -0.39 1.18 0.98 | -0.15 -0.15 -0.04 | 0.03 0.01 | 2.46 2.45", "Zr1 | 0.39 -1.18 -0.98 | 0.06 0.10 0.08 | 0.03 0.02 | 2.70 2.71", "O1 | 0.93 1.26 1.37 | -0.04 -0.38 -0.23 | 0.02 0.00 | -1.64 -1.65", "O2 | -0.82 0.21 0.01 | -0.19 -0.06 -0.15 | 0.64 0.55 | -1.02 -1.05", "O3 | -0.86 2.29 0.14 | 0.05 -0.07 -0.06 | 0.53 0.36 | -1.19 -1.35", "O4 | -1.30 0.71 2.04 | 0.04 0.16 0.09 | 0.57 0.01 | -1.15 -1.65", "O5 | -0.57 -2.61 -1.79 | 0.04 0.12 0.04 | 0.01 0.00 | -1.46 -1.48", "O6 | 1.58 -1.96 0.28 | 0.03 -0.01 0.06 | 0.01 0.00 | -1.46 -1.48", "O7 | 1.53 -0.54 -2.36 | 0.05 0.01 0.02 | 0.01 0.01 | -1.47 -1.48", "Si1 | -2.90 0.81 2.56 | 0.11 0.06 0.02 | 0.02 0.00 | 3.34 3.34", "Si2 | -1.83 2.97 -1.07 | 0.04 -0.06 0.01 | 0.02 0.01 | 3.35 3.34", "O8 | -2.77 1.91 3.71 | -0.14 0.06 0.06 | 0.06 0.00 | -1.63 -1.67", "O9 | 2.09 1.89 3.65 | -0.11 0.04 -0.23 | 0.00 0.00 | -1.67 -1.67"]}, "curves_in_HSE06": {"columns": "x | Q in u½Å | the cell's energy in eV above its own minimum, of B_Si–Zr_Si(+1) | of B_Si–Zr_Si(0). Brackets mark a point that the curve leaves out, as one charge's electrons are changing their state there or before it, and a dash one that wasn't obtained.", "points": ["-1.45 | -5.93 | 2.606 | –", "-1.09 | -4.44 | 1.411 | –", "-0.74 | -3.00 | 0.618 | (2.621)", "-0.39 | -1.61 | 0.168 | 1.782", "0.00 | 0.00 | 0.000 | 1.001", "0.25 | 1.02 | 0.058 | 0.589", "0.50 | 2.04 | 0.214 | 0.271", "0.75 | 3.06 | (0.417) | 0.070", "1.00 | 4.08 | (0.568) | 0.000", "1.36 | 5.54 | (0.782) | 0.156", "1.69 | 6.91 | – | 0.630", "2.00 | 8.17 | – | 1.443", "2.29 | 9.36 | – | 2.659"]}, "host_crystal": {"primitive_cell_Å": ["4.9192 0.0000 0.0000", "-2.4596 4.2602 0.0000", "0.0000 0.0000 5.4160"], "supercell_matrix": [[-2, 1, 0], [-2, -3, 0], [2, 1, 2]], "nearest_image_Å": 13, "means_over_directions_in_r²SCAN": {"optical_permittivity": 2.4, "static_permittivity": 4.5, "mean_longitudinal_optical_phonon_meV": 124}, "masses_of_one_band_and_valley_in_HSE06": {"electron": {"density_of_states": 0.49, "harmonic_mean": 0.49}, "hole": {"density_of_states": 4.2, "harmonic_mean": 3.0}}}, "notes_on_the_results": {"notes_with_values_in_HSE06_unless_they_name_another_method": ["This B_Si–Zr_Si(+1) lies 0.03 eV above the lowest that was found at that charge. The level between the two charges' lowest states is at 0.38 eV from the valence band's edge.", "The search for starts, in HSE06 or r²SCAN, met a state well under its own lowest B_Si–Zr_Si(+1), at this charge or another, in which the host had rearranged further or another defect had formed. That state wasn't taken as a start.", "In DD-r²SCAN and r²SCAN an atom ended over 0.25 Å from its start, so the values are for another structure than HSE06's.", "In DD-r²SCAN a second electron changes its orbital between the two states, so a real capture probably passes through an excited state.", "In HISS and r²SCAN an atom moves by over 0.6 Å, so one straight vibration describes the change only roughly.", "In r²SCAN the level lies outside the gap, so one of the two charges would give up its carrier to a band.", "A level that involves a strongly relaxed state can depend on the cell. "]}, "run_times": ["HSE06 relaxation and search for lower electronic states in our DFT code, 3 runs (144 atoms): 22 to 34 s each on one H100.", "HSE06 in our DFT code: both charges' relaxations, the points of both curves, and the searches for lower electronic states (144 atoms): 215 s on one H100.", "HSE06 relaxation of the perfect supercell, and band edges in the primitive cell, in our DFT code (144 atoms): 15 s on one H200.", "HSE06 electron–phonon couplings with the band edges in our DFT code (144 atoms): 85 s on one H100.", "DD-r²SCAN in our DFT code: both charges' relaxations, the points of both curves, and the searches for lower electronic states (144 atoms): 342 s on one H100.", "DD-r²SCAN relaxation of the perfect supercell, and band edges in the primitive cell, in our DFT code (144 atoms): 14 s on one H200.", "HISS in our DFT code: both charges' relaxations, the points of both curves, and the searches for lower electronic states (144 atoms): 307 s on one H100.", "HISS relaxation of the perfect supercell, and band edges in the primitive cell, in our DFT code (144 atoms): 24 s on one H200.", "r²SCAN in our DFT code: both charges' relaxations, the points of both curves, and the searches for lower electronic states (144 atoms): 659 s on 32 vCPUs (Intel Xeon 6975P-C).", "r²SCAN relaxation of the perfect supercell, and band edges in the primitive cell, in our DFT code (144 atoms): 10 s on 32 vCPUs (AMD EPYC)."]}